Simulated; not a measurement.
{"formula": "LiAgMnCl4", "space_group": "Imma", "property": "refractive index and optical absorption", "method": {"name": "r²SCAN+U by independent particles, moved to HSE06's gap, without excitons, local fields, phonons or spin–orbit coupling", "program": "dft", "known_error": "We have no test on magnets, and in our tests on 54 other crystals with direct gaps over 1.2 eV, it missed the refractive index measured below the gap by 3% on average."}, "notes": ["In a magnet one shift for all transitions is crude, and those within an ion's own shell, which colour many such crystals, are missing.", "The onsets share the error of HSE06's gap. We have no test on such salts of divalent manganese, and in our tests on ten ionic halides without moments, to which it gave 4 to 6 eV, HSE06 was 1.1 to 2.6 eV narrower than the measured band gap.", "The remaining notes are on the crystal's structure and ground state.", "In our tests on five chlorides and bromides, the gap in r²SCAN with a U was up to 1.5 eV too narrow.", "r²SCAN+U can choose the wrong magnetic order, or give one to a crystal that really has none."], "structure": {"cell": {"a": 7.488, "b": 7.722, "c": 10.839}, "sites": [["Li", "4c", 0.25, 0.25, 0.25], ["Ag", "4e", 0, 0.25, 0.6477], ["Mn", "4a", 0, 0, 0], ["Cl", "8h", 0, 0.0288, 0.2306], ["Cl", "8i", 0.23, 0.25, 0.0041]], "relaxed_in": "r²SCAN+U (U = 1.7 eV on Mn)", "starting_structure": "a calculated one from the Alexandria database"}, "values": {"refractive_index_at_long_wavelengths": 1.79, "electronic_permittivity": 3.22, "refractive_index_at_589_nm": 1.82, "refractive_index_at_589_nm_by_polarisation": {"along a": 1.81, "along b": 1.83, "along c": 1.83}, "birefringence_at_long_wavelengths": 0.025, "birefringence_at_589_nm": 0.026, "abbe_number": 37, "onset_of_direct_absorption_at_1_per_μm_eV": 4.73, "onset_above_band_gap_eV": 0.35, "onset_of_direct_absorption_at_10_per_μm_eV": 5.53, "direct_absorption_at_589_nm_per_μm": 0, "efficiency_of_an_ideal_solar_cell_0.5_μm_thick_by_direct_absorption_percent": 0.0}, "ground_state": {"method": "r²SCAN+U", "program": "dft", "energy_above_hull_meV_per_atom": 10, "magnetic_order": "antiferromagnetic"}, "notes_on_the_results": {"notes": ["Every transition is moved up by 0.89 eV, which makes the least direct gap 4.57 eV, as in HSE06. The band gap in HSE06 is 4.37 eV, and without phonons nothing is absorbed between the two.", "The transition across r²SCAN+U's least direct gap is forbidden or nearly so: its Kane energy 2|p|²/m is under 0.01 eV. The first transition at that point whose mean Kane energy is 1 eV or more lies 0.15 eV higher.", "The polarisations' onsets lie close together: their spread, from where one reaches 1 per μm to where all do, is 0.06 eV.", "Up to 12 eV, the mean ε₂, smoothed by 0.1 eV, has peaks of 1.5 at 6.5 eV and 4.2 at 9.0 eV."]}, "run_times": {"this_property": ["HSE06 single point with band energies (28 atoms, 8 k-points, bands at 4 k-points, spin-polarised): 79 s on 16 vCPUs (Intel Xeon).", "r²SCAN+U single point with independent-particle optics (28 atoms, 64 k-points, 267 bands, k·p interpolation between the k-points, spin-polarised): 1.7 min on 16 vCPUs (AMD EPYC).", "r²SCAN+U single point with independent-particle optics (28 atoms, 64 k-points, 1 k-point for the optics, 80 empty bands, spin-polarised): 31 s on 16 vCPUs (AMD EPYC).", "Together these used 57 vCPU-minutes."]}}